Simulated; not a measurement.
{"formula": "YMg2Pt4Al", "space_group": "R-3m", "property": "electric field gradients and quadrupole couplings", "method": {"name": "r²SCAN", "program": "dft", "known_error": "These runs use's own PAW data, which differ from the ground state's."}, "notes": ["The gradients are for atoms at rest. Vzz is the tensor's principal value of largest size. A coupling is the size of eQVzz/h, for the isotope's tabulated quadrupole moment Q (Stone, IAEA, INDC(NDS)-0833, 2021). A site's number counts its element's sites in the structure's order.", "Spin–orbit coupling is left out, which can move the gradients at and beside Pt. In our tests it moved some heavy elements' by next to nothing, and Bi's in Bi₂Se₃ by over half."], "caution": "Some of these results are doubtful; see the notes after them.", "structure": {"cell": {"a": 4.462, "c": 23.65}, "sites": [["Y", "3a", 0, 0, 0], ["Mg", "6c", 0, 0, 0.2457], ["Pt", "6c", 0, 0, 0.1316], ["Pt", "6c", 0, 0, 0.3952], ["Al", "3b", 0, 0, 0.5]], "relaxed_in": "r²SCAN", "starting_structure": "a calculated one from the Alexandria database"}, "values": {"sites": {"Y": {"Vzz_1e21_V_per_m2": -1.36, "asymmetry": 0.0}, "Mg": {"Vzz_1e21_V_per_m2": 1.32, "asymmetry": 0.0, "isotope": "25Mg", "quadrupole_coupling_size_MHz": 6.38, "highest_NQR_line_MHz": 1.91}, "Pt1": {"Vzz_1e21_V_per_m2": 6.78, "asymmetry": 0.0, "Vzz_axis": "along c (towards a neighbouring Mg)"}, "Pt2": {"Vzz_1e21_V_per_m2": 2.64, "asymmetry": 0.0, "Vzz_axis": "along c (towards a neighbouring Al)"}, "Al": {"Vzz_1e21_V_per_m2": -1.68, "asymmetry": 0.0, "isotope": "27Al", "quadrupole_coupling_size_MHz": 5.95, "highest_NQR_line_MHz": 1.79}}}, "ground_state": {"method": "r²SCAN", "program": "dft", "energy_above_hull_meV_per_atom": 79, "magnetic_order": "none"}, "notes_on_the_results": {"notes": ["At Pt2, a coarser mesh of k-points changes the gradient by 8%.", "By Löwdin's projections in the DFT code, Pt1's d orbitals hold 9.24 electrons, and dxy + dx²−y² − (dxz + dyz)/2 − dz² is −0.03, with z along the axis of Vzz; Pt2's d orbitals hold 9.23 electrons, and dxy + dx²−y² − (dxz + dyz)/2 − dz² is +0.05, with z along the axis of Vzz. These counts move charge from anions to cations, so they compare only between sites with like neighbours, and to about 0.03 electron. A positive imbalance makes Vzz more positive, but uneven p orbitals, which aren't counted, often outweigh it.", "The gradient at Pt1 and Pt2 is what is left of large parts that cancel.", "At Y, Mg and Al, a coarser mesh of k-points may change the gradient by up to a quarter, or by 0.04 × 10²¹ V/m² where it is small.", "We haven't compared a gradient at Pt1 and Pt2 with measurement, so the known error doesn't cover it."]}, "run_times": {"this_property": ["r²SCAN single point with electric field gradients (8 atoms, 2,916 k-points): 42 s on 4 vCPUs (Intel Xeon).", "r²SCAN single point with electric field gradients on a coarser k-mesh as a check (8 atoms, 1,372 k-points): 67 s on 4 vCPUs (Intel Xeon).", "r²SCAN single point (8 atoms, 864 k-points): 22 s on 4 vCPUs (AMD EPYC).", "Together these used 8.7 vCPU-minutes."]}}